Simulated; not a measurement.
{"formula": "LaCu4Au", "space_group": "F-43m", "property": "optical response and colour of a metal", "method": {"name": "r²SCAN", "program": "dft", "known_error": "In our tests on 21 metals, its reflectance near 633 nm missed the measured one by 4 percentage points in the median, but by 19 to 28 in copper, TiN and AuAl₂, and in an earlier test by 38 in VN."}, "notes": ["The spectrum is that of independent particles, without local fields or spin–orbit coupling. The free electrons' damping isn't calculated, but taken as 0.1 eV. The transitions between bands are smeared by 0.1 eV, and their lifetimes, which would smooth peaks and dips, are left out.", "A reflectance is a flat surface's at normal incidence, and the colour is that of its mirror reflection in daylight. They and ε are means over polarisations. The film is free-standing and has that mean ε, and the sunlight is AM1.5G. The sphere is far smaller than the wavelength, and a value for a range is a mean over photon energy. The dip is the lowest clear local minimum from 390 to 750 nm, and its place is only rough.", "r²SCAN puts the filled d bands of Cu too high, so any transitions from them begin too low, in a true metal by some tenths of an eV. r²SCAN misplaces the f levels of La, so the transitions from or to them are unreliable.", "The lowest plasmon is taken as the first energy at which ε₁ rises through zero with an ε₂ under 2, or under 5 if that zero is sharp. The strongest peak of energy loss can lie far higher. Over 8 eV ε₁ often grazes zero, so the plasmon can be many eV wide, and another zero could have counted. Its energy hasn't been tested against measurement."], "structure": {"cell": {"a": 7.24}, "sites": [["La", "4a", 0, 0, 0], ["Cu", "16e", 0.623, 0.623, 0.623], ["Au", "4c", 0.25, 0.25, 0.25]], "relaxed_in": "r²SCAN", "starting_structure": "a calculated one from the Alexandria database"}, "values": {"unscreened_plasma_energy_of_free_electrons_eV": 3.61, "lowest_plasmon_eV": 11.21, "interband_onset_eV": null, "reflectance_percent": {"450 nm": 52, "550 nm": 60, "633 nm": 47, "650 nm": 43}, "permittivity_at_633_nm": {"ε1": 17, "ε2": 18}, "dip_in_reflectance": {"wavelength_nm": 450, "reflectance_percent": 52}, "interband_ε2": {"0.5 eV": 129, "0.75 eV": 42, "1 eV": 24, "1.25 eV": 7.9, "1.5 eV": 5.3, "2 eV": 22, "3 eV": 13, "5 eV": 9.1}, "colour_CIELAB": {"L*": 80, "a*": -7, "b*": 3, "C*": 8}, "sunlight_absorbed_by_an_opaque_piece_percent": 41, "daylight_through_a_10_nm_film_percent": 18, "absorption_of_a_small_sphere_in_water_um2_per_um3": {"400 to 700 nm": 14, "700 to 1350 nm": 9.4}, "mean_interband_ε2_from_800_to_2500_nm": 31}, "ground_state": {"method": "r²SCAN", "program": "dft", "energy_above_hull_meV_per_atom": 46, "magnetic_order": "none"}, "notes_on_the_results": {"notes": ["The mean ε₁ first rises through zero at 1.50 eV, but with an ε₂ of 5.7 that is too damped to count as a plasmon. The lowest zero that is sharp, or has little loss, is the plasmon at 11.21 eV.", "Up to 8 eV, the mean ε₂ of the transitions between bands has local peaks of 30 at 2.2 eV and 9.8 at 5.2 eV. It is already over 1 at 0.3 eV, the lowest energy that is looked at, so no onset is given. A clear window, in which it stays under 1 just above the plasmon, is looked for only where the plasmon lies under 5 eV.", "Between 0.5 and 5 eV, a small sphere of it in water absorbs with its most prominent peak at 1.44 eV, where its cross-section for each volume is 29 μm² per μm³ and ε is −3.3 + 5.3i. By 5 eV that cross-section has risen further, to 47. The sphere's plasmon needs ε₁ near −3.5 and a small ε₂."]}, "run_times": {"this_property": ["r²SCAN single point with independent-particle optics (6 atoms, 9×9×9 k-mesh, 96 bands, k·p interpolation between the k-points): 56 s on 4 vCPUs (AMD EPYC)."]}}